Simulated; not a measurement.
{"formula": "C3H10Br3NSn", "space_group": "P2_1", "property": "Mössbauer parameters", "of": {"nucleus": "119Sn"}, "method": {"name": "r²SCAN+rVV10", "program": "dft", "known_error": "In our tests its isomer shifts missed 27 measured ones by 0.12 mm/s on average, and its splittings were typically a quarter off, and too large for tin(II)."}, "notes": ["The parameters are for atoms at rest. Velocities are for the γ ray of 23.87 keV. The splitting has the sign of eQVzz, for the excited level's tabulated quadrupole moment Q of −132 mb (Stone, IAEA, INDC(NDS)-0833, 2021).", "The isomer shift is against CaSnO₃ or SnO₂, from the density at the nucleus by a straight line that is fitted to the measured shifts of 27 sites. How well it ranks similar crystals hasn't been tested.", "Spin–orbit coupling is left out, which can move the gradients at and beside Sn. In our tests it moved some heavy elements' by next to nothing, and Bi's in Bi₂Se₃ by over half.", "The remaining notes are on the crystal's structure and ground state.", "In a crystal of molecules, the gap in r²SCAN+rVV10 was typically 35 to 45% narrower than by G₀W₀ in our tests.", "With spin–orbit coupling a gap in r²SCAN+rVV10 is usually too narrow, so it needn't be nearer the real one than the gap without."], "values": {"sites": {"Sn": {"isomer_shift_mm_per_s": 3.5, "quadrupole_splitting_mm_per_s": 1.05, "Vzz_1e21_V_per_m2": -12.7, "asymmetry": 0.12, "Vzz_axis": "at 55° to its shortest bond (to Br)"}}}, "structure": {"cell": {"a": 6.172, "b": 12.323, "c": 6.41, "beta": 95.9}, "sites": [["N", "2a", 0.0297, -0.0023, 0.0862], ["H", "2a", 0.0816, 0.5521, 0.6328], ["H", "2a", 0.0814, 0.9278, 0.7958], ["H", "2a", 0.0645, 0.1505, 0.9484], ["H", "2a", 0.1682, 0.5008, 0.2003], ["H", "2a", 0.1289, 0.9425, 0.17], ["H", "2a", 0.1384, 0.3707, 0.0792], ["H", "2a", 0.2516, 0.4539, 0.7749], ["H", "2a", 0.2455, 0.5907, 0.8674], ["H", "2a", 0.2187, 0.1316, 0.1981], ["H", "2a", 0.3029, 0.0681, 0.9683], ["Sn", "2a", 0.4278, 0.774, 0.4926], ["C", "2a", 0.0546, 0.4451, 0.1147], ["C", "2a", 0.1512, 0.5255, 0.787], ["C", "2a", 0.1646, 0.0944, 0.0479], ["Br", "2a", -0.0114, 0.7652, 0.4464], ["Br", "2a", 0.423, 0.7893, 0.0731], ["Br", "2a", 0.419, 0.9906, 0.5386]], "relaxed_in": "r²SCAN+rVV10", "starting_structure": "a measured one from the Crystallography Open Database"}, "ground_state": {"method": "r²SCAN+rVV10", "program": "dft", "energy_above_hull_meV_per_atom": 67, "magnetic_order": "none"}, "notes_on_the_results": {"notes": ["By Löwdin's projections, Sn's valence shell holds 1.87 s and 1.61 p electrons, of which the p orbital along the axis of Vzz holds 0.65 electrons, and the two across it 0.48 each on average. These counts move charge from anions to cations, so they compare only between sites with like neighbours, and to about 0.03 electron. In our tests an imbalance of under 0.2 electron followed the gradient poorly. In a few test crystals an s electron was worth about +3.6 mm/s of shift, and a p electron −0.4.", "The remaining notes are on the crystal's structure and ground state.", "Its volume ends 7% smaller than in the measured structure from which it began. The calculation leaves out thermal and zero-point expansion."]}, "run_times": {"this_property": ["r²SCAN+rVV10 single point with electric field gradients (36 atoms, 84 k-points): 27 s on 16 vCPUs (Intel Xeon).", "r²SCAN+rVV10 single point (36 atoms, 84 k-points): 37 s on 16 vCPUs (Intel Xeon).", "Together these used 17 vCPU-minutes."]}}